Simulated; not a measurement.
{"formula": "K2Pt(CN)4Br2", "space_group": "P2_1/c", "property": "elastic stiffness", "method": {"name": "r²SCAN, from the stresses under strains of about 1% with the atoms relaxed, at 0 K", "program": "dft", "known_error": "In our tests of r²SCAN on semiconductors and insulators without moments, the bulk modulus was typically 6% from the measured one (167 crystals), and the shear modulus 4%, mostly too high (57)."}, "notes": ["The constants are the independent ones, in Voigt's notation, with x along a and y in the plane of a and b.", "The first three moduli are a polycrystal's, as Hill's means of Reuss's and Voigt's bounds, and they give the sound speeds and the Debye temperature. The hydrostatic bulk modulus is a single crystal's, in the limit of zero pressure. The minimum conductivity is Cahill's estimate of what vibrations alone would carry in the same solid fully disordered, at high temperature, and isn't the crystal's.", "An elastically stable crystal can still have unstable vibrations.", "The values leave out spin–orbit coupling.", "The remaining notes are on the crystal's structure and ground state.", "In our tests on compounds of Rh, Ir, Pd, Pt or Au with oxygen or a halogen, the gap in r²SCAN was typically 30 to 50% narrower than HSE06's, which may itself be too wide."], "structure": {"cell": {"a": 7.207, "b": 8.979, "c": 8.679, "beta": 106.76}, "sites": [["K", "4e", 0.4986, 0.2239, 0.6225], ["Pt", "2a", 0, 0, 0], ["C", "4e", 0.1959, 0.0468, 0.2099], ["C", "4e", 0.204, 0.0382, 0.8892], ["N", "4e", 0.3167, 0.073, 0.3275], ["N", "4e", 0.3284, 0.0606, 0.8324], ["Br", "4e", 0.1036, 0.7322, 0.0334]], "relaxed_in": "r²SCAN", "starting_structure": "a measured one from the Crystallography Open Database"}, "values": {"bulk_modulus_GPa": 14.4, "shear_modulus_GPa": 8.0, "young_modulus_GPa": 20.2, "poisson_ratio": 0.27, "elastically_stable": true, "elastic_constants_GPa": {"C11": 30.2, "C12": 9.7, "C13": 14.3, "C22": 17.5, "C23": 7.3, "C33": 28.4, "C44": 7.7, "C55": 11.2, "C66": 9.2, "C15": -3.5, "C25": 1.6, "C35": 4.8, "C46": -0.4}, "density_g_per_cm3": 3.32, "hydrostatic_bulk_modulus_GPa": 13.4, "bulk_modulus_bounds_GPa": [13.4, 15.4], "shear_modulus_bounds_GPa": [7.3, 8.6], "universal_anisotropy_index": 1.0, "bulk_over_shear_modulus": 1.81, "young_moduli_along_x_y_z_GPa": [17.1, 13.6, 17.7], "linear_compressibilities_along_x_y_z_per_TPa": [5.9, 45.6, 23.0], "longitudinal_sound_speed_km_per_s": 2.75, "transverse_sound_speed_km_per_s": 1.55, "mean_sound_speed_km_per_s": 1.72, "debye_temperature_K": 187, "minimum_lattice_thermal_conductivity_W_per_m_K": 0.43}, "ground_state": {"method": "r²SCAN", "program": "dft", "energy_above_hull_meV_per_atom": 335, "magnetic_order": "none"}, "run_times": {"this_property": ["r²SCAN relaxation in a fixed cell for the elastic constants, 9 runs (26 atoms, 36 k-points): from 13 s (1 step) to 72 s (5 steps) on 16 vCPUs (Intel Xeon), summing to 4.3 min."]}}